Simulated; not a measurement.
{"formula": "LiYGa4", "space_group": "P-6m2", "property": "electric field gradients and quadrupole couplings", "method": {"name": "r²SCAN", "program": "dft", "known_error": "In our tests on 74 crystals, 83 quadrupole couplings of various elements lay typically 10% from the measured ones, and within 25% four times in five, though small ones can be far off."}, "notes": ["The gradients are for atoms at rest. Vzz is the tensor's principal value of largest size. A coupling is the size of eQVzz/h, for the isotope's tabulated quadrupole moment Q (Stone, IAEA, INDC(NDS)-0833, 2021). A site's number counts its element's sites in the structure's order."], "caution": "Some of these results are doubtful; see the notes after them.", "values": {"sites": {"Li": {"Vzz_1e21_V_per_m2": 0.0}, "Y": {"Vzz_1e21_V_per_m2": 0.55, "asymmetry": 0.0}, "Ga1": {"Vzz_1e21_V_per_m2": 0.29, "asymmetry": 0.0, "Vzz_axis": "along c (towards a neighbouring Ga)", "isotope": "69Ga", "quadrupole_coupling_size_MHz": 1.18, "highest_NQR_line_MHz": 0.591}, "Ga2": {"Vzz_1e21_V_per_m2": 8.3, "asymmetry": 0.0, "Vzz_axis": "along c", "isotope": "69Ga", "quadrupole_coupling_size_MHz": 34.3, "highest_NQR_line_MHz": 17.2}}}, "structure": {"cell": {"a": 4.297, "c": 6.911}, "sites": [["Li", "1a", 0, 0, 0], ["Y", "1b", 0, 0, 0.5], ["Ga", "2h", "1/3", "2/3", 0.1891], ["Ga", "2i", "2/3", "1/3", 0.2769]], "relaxed_in": "r²SCAN", "starting_structure": "a measured one from the Crystallography Open Database"}, "ground_state": {"method": "r²SCAN", "program": "dft", "energy_above_hull_meV_per_atom": 0, "magnetic_order": "none"}, "notes_on_the_results": {"notes": ["By Löwdin's projections, Ga1's p orbital along the axis of Vzz holds 0.80 electrons, and the two across it 0.81 each on average; Ga2's p orbital along the axis of Vzz holds 0.64 electrons, and the two across it 0.81 each on average. These counts move charge from anions to cations, so they compare only between sites with like neighbours, and to about 0.03 electron. In our tests an imbalance of under 0.2 electron followed the gradient poorly.", "At Li, Vzz is under 0.005 in size, and is counted as zero.", "At Y, a coarser mesh of k-points may change the gradient by up to a quarter, or by 0.04 × 10²¹ V/m² where it is small."]}, "run_times": {"this_property": ["r²SCAN single point with electric field gradients, 2 runs (6 atoms): 20 s (2,025 k-points) and 34 s (4,332 k-points) on 4 vCPUs (AMD EPYC).", "r²SCAN single point (6 atoms, 1,008 k-points): 13 s on 4 vCPUs (AMD EPYC).", "Together these used 4.5 vCPU-minutes."]}}